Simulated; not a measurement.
{"formula": "LiNbO3", "space_group": "Pnma", "property": "orbital make-up of the electronic states", "method": {"name": "r²SCAN, with Löwdin's projections of the states", "program": "our DFT code", "known_error": "In our tests on 61 crystals, our DFT code and VASP agreed within 0.05 eV on a centre and 1 point on a share nine times in ten, but another choice of orbitals often changes a share by 10 to 60% of itself, and typically moves a centre by 0.1 eV, or by 0.3 for an early metal's d and 0.7 for a metal's p."}, "notes": ["Our DFT code projects the states on free atoms' orbitals, made orthogonal by Löwdin's method, and our own script averages over energy, so counts and shares are approximate.", "A shell's centre is the mean energy of the middle 80% of its filled states, over all its element's atoms, and its marks are the means around their 10% and 90% points. Its count includes its share of the bonds, so a formally empty shell has one too.", "What a shell has below the lowest energy that is counted, as in the 2s bands of N, O and F, is left out, so its count can be short.", "Energies are from the valence-band top, and states are counted down to −12 eV. A shell may have gaps between its marks, so its centre is a mean and needn't be a level. Weight in a distant band can pull a mark far out, and the centre too.", "The shares of the highest filled and the lowest empty state are means over any states that are degenerate with them. Those within 0.3 eV can differ, since a flatter band nearby can outweigh that state.", "The rest of the states lies in shells that aren't named, such as most elements' outer s, or in no orbital, as between the atoms. Most metals' empty p shells aren't projected on, so their neighbours' counts and shares take in part of that weight.", "The remaining notes are on the crystal's structure and ground state.", "The gap in r²SCAN is typically 20 to 30% too narrow, by our tests."], "values": {"filled_shells": {"Nb 4d": {"electrons_per_atom": 2.5, "centre_eV": -3.4, "lower_mark_eV": -4.7, "upper_mark_eV": -1.4}, "O 2p": {"electrons_per_atom": 4.9, "centre_eV": -1.9, "lower_mark_eV": -4.2, "upper_mark_eV": -0.3}}, "shares_within_0.3_eV_of_the_valence_band_top_percent": {"O 2p": 97, "Nb 4d": 2, "the rest": 2}, "shares_within_0.3_eV_of_the_conduction_band_bottom_percent": {"Nb 4d": 94, "O 2p": 5, "the rest": 1}, "shares_of_the_highest_filled_state_percent": {"O 2p": 98, "Nb 4d": 1, "the rest": 1}, "shares_of_the_lowest_empty_state_percent": {"Nb 4d": 97, "O 2p": 3}}, "structure": {"cell": {"a": 5.411, "b": 7.534, "c": 5.174}, "sites": [["Li", "4c", 0.0055, 0.25, 0.4994], ["Nb", "4a", 0, 0, 0], ["O", "4c", 0.4662, 0.25, 0.6177], ["O", "8d", 0.1903, 0.5597, 0.6843]], "relaxed_in": "r²SCAN", "starting_structure": "a calculated one from the Open Quantum Materials Database"}, "ground_state": {"method": "r²SCAN", "program": "our DFT code", "energy_above_hull_meV_per_atom": 38, "magnetic_order": "none"}, "notes_on_the_results": {"notes": ["The remaining notes are on the crystal's structure and ground state.", "The crystal lies 38 meV per atom above another structure of this formula, a measured one (COD 2101175) in space group R3c."]}, "run_times": {"this_property": ["Our DFT code, r²SCAN single point with density of states (20 atoms, 100 k-points, 880-point k-mesh for the density of states): 23 s on 16 vCPUs (AMD EPYC)."]}}